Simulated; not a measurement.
{"material": "amorphous SiO₂/largely crystalline HfO₂ with an oxide layer of 50% Sn and 50% W, at 10.9×10¹⁴ cations/cm²", "family": "thinner and thicker dipole layers between amorphous silica and largely crystalline hafnia", "design": {"dopant": "W", "codopant": "Sn", "share": 50, "cations": 12}, "added_cations_1e14_per_cm2": {"Sn": 5.44, "W": 5.44}, "method": "Learned potentials made this structure. NEP89 quenched the two films, and PET-MAD relaxed them, and then, with every mass set to 25 u, melted the middle of the stack at 5000 K, held it at 3200 K for 4.5 ps, cooled it to 1400 K in 9 ps and then to 100 K, and relaxed it. r²SCAN at 500 eV (PAW, Γ point, dipole correction) then relaxed it for up to 12 steps, towards 0.12 eV/Å. Atoms tagged 0 stayed where the potentials put them, and those tagged 2 moved as one body. The undoped stacks' and crystalline oxides' values were calculated beforehand in the DFT code, with the same PAW files. A threshold shift is the vacuum step of a blank, which is the same stack with a layer of HfO₂, less this stack's. The blank's layer has as many cations as this one. What HSE06 adds to the blank is taken from a blank with eight. No cell was tested for whether bonds still join the silica to the hafnia.", "check_against_measurements": "At this dose the method failed its check. With La, Al and Y, mean shifts from the blank were 0.37 V off, where predicting no shift gives 0.29, though the three came out in the measured order. From the stack with no layer, which wasn't the check's zero, they were 0.20 V off. The measured values were interpolated or scaled from other doses, and the other elements and quantities are unchecked at this one. No measured shift was compared for Sn. No measured shift was compared for W.", "limits": "There is no silicon channel, gate metal or fixed charge, and the layer was put at the interface by hand. The potentials have no explicit long-range electrostatics. PET-MAD's energies favour large dipoles more than r²SCAN's do, so it probably exaggerates differences between layers. The slab's free faces can set its gap. The melt's height is fixed by an assumed volume for each oxide, which the added thickness mostly repeats.", "note": "This is one small glass. Its step scatters from glass to glass by 0.6 to 1.2 V, depending on the layer, so only the mean of many is a prediction. A state's shares are as the DFT code divides it among the atoms, and another division would give other shares.", "zero_of_the_shifts": "The blank only adds HfO₂ to HfO₂, which should shift nothing, yet its vacuum step lies 0.41 ± 0.05 V from that of the stack with no layer, for an unknown cause. So the zero of these shifts is unsure by about that much, and those from the blank were mostly more negative than the measured ones.", "threshold_shift_of_all_cells_V": {"mean": -0.424, "standard_error": 0.084, "cells": 115, "mean_from_the_stack_with_no_layer": -0.031}, "r2SCAN": {"vacuum_step_hafnia_less_silica_eV": -0.3, "slab_gap_eV": 2.231, "highest_filled_state_shares": {"O": 0.95, "Si": 0.0, "Hf": 0.05, "W": 0.0, "Sn": 0.0}, "lowest_empty_state_shares": {"O": 0.51, "Si": 0.01, "Hf": 0.0, "W": 0.15, "Sn": 0.33}, "threshold_shift_V": -1.56, "largest_force_left_eV_per_angstrom": 0.09, "dopants": {"Sn": {"effective_coordination_number": 4.7, "oxygen_bond_angstrom": 2.004, "share_of_its_oxygens_on_Si": 0.0, "share_of_its_oxygens_on_Hf": 0.22}, "W": {"effective_coordination_number": 4.27, "oxygen_bond_angstrom": 1.811, "share_of_its_oxygens_on_Si": 0.0, "share_of_its_oxygens_on_Hf": 0.38}}, "Si_O_Si_bridges": 48, "oxygens_on_one_Si": 0, "O_O_bonds": 0}, "structure_from_the_learned_potentials": {"cell_angstrom": [10.5, 10.5, 32.0], "elements": "O Si O O O O Si O O O Si O O Si O O Si Si Si O O Si O O O Si Si O Si O O O Si O O Si Si O O Si O Si O Si O O O O Si Si O O Si O O Si O O Si O O O O O O O Si O O O Si O O O Hf O O O O O Hf O O Hf O O Hf O O O Hf O O O Hf O O O Hf O Hf O O O O O O O O O O O Hf O O Hf Hf Hf O O Hf O O Hf Hf Hf Hf Hf Hf Hf O O O Hf Hf Hf O O O O O O Hf O O O O O O W O O Sn O O O O O O Sn Sn W O W O O Sn O Sn Sn W O O O O O O O O O O W O O O W", "tags": "010010001011001101110100101100110100100110001000000100100001011101101111112212221112112212212112212111222112122222112122222121222111111121111212111111111111111111111111111111111111111111", "positions_angstrom": [[7.891, 5.193, 6.462], [9.343, 1.797, 10.52], [6.822, 0.282, 8.192], [1.609, 0.13, 8.142], [1.856, 1.574, 10.434], [0.536, 1.276, 6.021], [8.693, 3.921, 7.126], [8.406, 7.182, 8.163], [3.478, 9.034, 12.045], [0.491, 7.145, 8.056], [8.834, 4.685, 10.238], [7.815, 1.717, 10.011], [2.058, 3.404, 5.512], [9.74, 7.282, 9.102], [9.697, 6.091, 10.247], [7.068, 8.966, 10.107], [4.563, 2.6, 8.401], [2.379, 7.977, 11.488], [3.271, 5.111, 11.597], [7.32, 5.004, 10.751], [5.439, 8.671, 7.895], [9.979, 9.359, 11.313], [3.94, 5.146, 5.373], [1.858, 6.798, 5.783], [3.049, 5.211, 9.988], [4.308, 0.776, 6.072], [6.035, 5.953, 11.073], [3.096, 0.564, 19.238], [6.03, 9.64, 9.046], [7.02, 7.79, 5.989], [5.982, 9.796, 12.319], [3.942, 1.124, 12.033], [7.302, 1.797, 8.458], [9.76, 8.738, 9.826], [4.41, 7.724, 5.628], [0.564, 7.515, 6.459], [7.066, 8.715, 11.72], [9.622, 7.086, 5.831], [4.414, 2.258, 5.323], [3.156, 2.249, 11.151], [9.81, 0.502, 11.429], [1.221, 1.483, 8.945], [6.127, 2.892, 8.498], [3.434, 6.524, 6.109], [4.878, 5.174, 11.916], [3.928, 3.719, 7.446], [5.436, 10.142, 5.715], [4.317, 1.161, 7.664], [8.194, 6.815, 6.583], [3.628, 3.622, 5.857], [8.135, 2.38, 7.174], [2.522, 6.47, 12.185], [0.884, 2.815, 6.441], [3.536, 6.479, 7.719], [10.134, 1.541, 9.142], [1.424, 10.497, 6.52], [8.848, 4.271, 8.687], [2.868, 0.084, 5.784], [5.616, 8.594, 6.278], [9.486, 3.372, 11.039], [0.703, 9.109, 6.202], [6.583, 7.197, 11.961], [2.782, 3.598, 12.002], [4.821, 10.186, 9.998], [10.112, 3.799, 6.353], [4.08, 2.663, 9.914], [3.679, 6.536, 9.29], [1.507, 2.741, 7.958], [5.26, 6.551, 9.758], [8.656, 8.878, 12.254], [4.544, 10.164, 11.605], [2.811, 7.771, 9.923], [8.222, 9.131, 21.11], [6.223, 7.389, 20.927], [10.084, 0.61, 25.147], [8.336, 9.994, 24.86], [6.57, 8.552, 23.078], [6.584, 9.672, 26.672], [8.335, 7.27, 24.668], [8.332, 2.021, 24.661], [10.23, 4.959, 21.056], [9.978, 3.338, 22.213], [7.131, 3.388, 21.579], [4.833, 8.524, 26.249], [10.136, 6.047, 22.974], [6.312, 5.794, 19.07], [1.333, 8.526, 26.253], [1.332, 4.748, 24.863], [3.924, 3.206, 15.053], [4.833, 9.995, 24.858], [8.333, 3.272, 26.247], [7.936, 5.68, 16.444], [8.334, 4.745, 24.861], [8.563, 6.083, 20.966], [8.254, 7.513, 22.525], [3.085, 1.979, 26.616], [3.088, 7.23, 26.625], [1.524, 7.608, 16.704], [6.584, 5.859, 25.152], [2.776, 0.892, 22.922], [10.071, 9.984, 21.262], [4.958, 0.824, 20.951], [4.831, 4.747, 24.862], [6.58, 7.231, 26.62], [6.582, 1.98, 26.615], [3.031, 6.511, 23.003], [2.208, 3.787, 22.107], [4.83, 7.272, 24.665], [4.317, 8.967, 21.885], [4.831, 2.021, 24.661], [10.08, 1.978, 26.62], [1.333, 9.996, 24.86], [3.083, 0.61, 25.146], [1.33, 7.274, 24.67], [1.07, 1.064, 20.715], [8.229, 2.079, 22.504], [8.335, 8.524, 26.251], [2.981, 4.968, 20.757], [3.082, 9.672, 26.673], [1.33, 2.023, 24.663], [4.832, 3.272, 26.247], [10.085, 9.67, 26.676], [10.081, 7.228, 26.629], [1.213, 7.423, 22.61], [10.083, 5.862, 25.155], [1.2, 2.192, 22.554], [1.332, 3.274, 26.249], [6.585, 0.608, 25.145], [3.082, 5.862, 25.154], [6.289, 9.757, 21.459], [9.982, 8.591, 22.757], [10.495, 6.351, 18.363], [6.861, 0.682, 22.885], [6.697, 5.188, 20.988], [4.955, 7.163, 22.615], [1.228, 4.53, 17.705], [6.582, 4.42, 26.674], [6.752, 5.986, 23.014], [6.049, 1.824, 14.703], [10.048, 0.81, 22.942], [4.777, 5.325, 21.585], [10.083, 4.419, 26.677], [3.072, 10.399, 21.264], [3.081, 4.42, 26.676], [5.26, 7.51, 17.263], [9.752, 0.939, 18.458], [0.403, 9.068, 14.349], [0.065, 9.013, 19.379], [6.67, 1.843, 18.985], [5.375, 7.394, 19.082], [2.947, 0.589, 15.012], [5.717, 9.172, 19.377], [4.693, 1.881, 19.299], [5.262, 10.103, 15.916], [5.059, 5.999, 14.94], [0.92, 8.695, 11.702], [8.314, 2.544, 17.081], [1.292, 6.28, 20.99], [8.435, 3.658, 14.392], [1.979, 9.263, 15.475], [7.942, 1.917, 15.26], [8.461, 2.135, 18.927], [5.724, 4.109, 16.934], [0.161, 8.051, 17.829], [4.414, 1.757, 17.275], [8.67, 1.209, 20.669], [1.266, 0.986, 18.543], [1.372, 2.61, 17.465], [5.342, 8.032, 15.354], [8.986, 8.784, 14.72], [9.021, 5.216, 15.227], [9.278, 6.691, 14.243], [9.044, 3.71, 19.489], [3.751, 6.924, 19.634], [0.067, 4.795, 16.035], [8.795, 0.294, 14.783], [1.215, 9.957, 17.23], [3.027, 5.117, 17.078], [1.558, 9.103, 21.531], [7.072, 8.334, 14.541], [9.255, 8.395, 16.771], [4.542, 1.199, 15.607], [3.506, 8.284, 14.765], [1.181, 4.276, 19.65], [3.929, 3.617, 19.621], [4.428, 4.658, 15.978]]}, "structure_after_r2SCAN": {"cell_angstrom": [10.5, 10.5, 32.0], "elements": "O Si O O O O Si O O O Si O O Si O O Si Si Si O O Si O O O Si Si O Si O O O Si O O Si Si O O Si O Si O Si O O O O Si Si O O Si O O Si O O Si O O O O O O O Si O O O Si O O O Hf O O O O O Hf O O Hf O O Hf O O O Hf O O O Hf O O O Hf O Hf O O O O O O O O O O O Hf O O Hf Hf Hf O O Hf O O Hf Hf Hf Hf Hf Hf Hf O O O Hf Hf Hf O O O O O O Hf O O O O O O W O O Sn O O O O O O Sn Sn W O W O O Sn O Sn Sn W O O O O O O O O O O W O O O W", "tags": "010010001011001101110100101100110100100110001000000100100001011101101111112212221112112212212112212111222112122222112122222121222111111121111212111111111111111111111111111111111111111111", "positions_angstrom": [[7.891, 5.193, 6.462], [9.343, 1.79, 10.525], [6.822, 0.282, 8.192], [1.609, 0.13, 8.142], [1.855, 1.579, 10.43], [0.536, 1.276, 6.021], [8.693, 3.921, 7.126], [8.406, 7.182, 8.163], [3.484, 9.02, 12.024], [0.491, 7.145, 8.056], [8.834, 4.683, 10.238], [7.818, 1.717, 10.006], [2.058, 3.404, 5.512], [9.74, 7.282, 9.102], [9.703, 6.084, 10.238], [7.064, 8.955, 10.095], [4.563, 2.6, 8.401], [2.372, 7.963, 11.501], [3.273, 5.1, 11.598], [7.317, 5.004, 10.738], [5.439, 8.671, 7.895], [9.969, 9.343, 11.349], [3.94, 5.146, 5.373], [1.858, 6.798, 5.783], [3.048, 5.201, 9.988], [4.308, 0.776, 6.072], [6.034, 5.951, 11.07], [2.907, 0.611, 19.296], [6.03, 9.64, 9.046], [7.02, 7.79, 5.989], [5.976, 9.801, 12.298], [3.936, 1.114, 12.026], [7.302, 1.797, 8.458], [9.763, 8.722, 9.853], [4.41, 7.724, 5.628], [0.564, 7.515, 6.459], [7.054, 8.716, 11.71], [9.622, 7.086, 5.831], [4.414, 2.258, 5.323], [3.155, 2.245, 11.152], [9.811, 0.489, 11.424], [1.221, 1.483, 8.945], [6.127, 2.892, 8.498], [3.434, 6.524, 6.109], [4.881, 5.163, 11.907], [3.928, 3.719, 7.446], [5.436, 10.142, 5.715], [4.317, 1.161, 7.664], [8.194, 6.815, 6.583], [3.628, 3.622, 5.857], [8.135, 2.38, 7.174], [2.523, 6.456, 12.187], [0.884, 2.815, 6.441], [3.536, 6.479, 7.719], [10.134, 1.543, 9.143], [1.424, 10.497, 6.52], [8.848, 4.271, 8.687], [2.868, 0.084, 5.784], [5.616, 8.594, 6.278], [9.483, 3.369, 11.034], [0.703, 9.109, 6.202], [6.58, 7.195, 11.956], [2.782, 3.592, 12.001], [4.813, 10.185, 9.985], [10.112, 3.799, 6.353], [4.079, 2.657, 9.912], [3.667, 6.531, 9.293], [1.507, 2.741, 7.958], [5.248, 6.548, 9.758], [8.621, 8.887, 12.257], [4.539, 10.159, 11.594], [2.786, 7.755, 9.926], [8.058, 9.202, 21.174], [6.032, 7.465, 20.988], [9.909, 0.661, 25.221], [8.161, 10.045, 24.934], [6.395, 8.625, 23.143], [6.409, 9.723, 26.746], [8.16, 7.321, 24.742], [8.156, 2.072, 24.735], [10.042, 5.031, 21.163], [9.816, 3.39, 22.286], [6.992, 3.47, 21.633], [4.658, 8.576, 26.323], [9.969, 6.102, 23.053], [6.123, 5.881, 19.133], [1.158, 8.577, 26.327], [1.157, 4.799, 24.937], [3.716, 3.321, 15.097], [4.658, 10.046, 24.932], [8.158, 3.322, 26.321], [7.718, 5.819, 16.544], [8.159, 4.796, 24.934], [8.39, 6.167, 21.043], [8.074, 7.59, 22.614], [2.909, 2.03, 26.69], [2.913, 7.281, 26.699], [1.337, 7.754, 16.675], [6.408, 5.91, 25.226], [2.598, 0.933, 22.986], [9.906, 10.041, 21.356], [4.776, 0.901, 21.012], [4.656, 4.798, 24.935], [6.405, 7.282, 26.694], [6.407, 2.03, 26.688], [2.855, 6.556, 23.049], [2.042, 3.844, 22.211], [4.654, 7.323, 24.739], [4.146, 9.037, 21.953], [4.656, 2.072, 24.734], [9.905, 2.029, 26.693], [1.158, 10.047, 24.934], [2.908, 0.661, 25.22], [1.155, 7.325, 24.744], [0.898, 1.138, 20.787], [8.064, 2.154, 22.59], [8.16, 8.575, 26.325], [2.799, 5.047, 20.884], [2.907, 9.723, 26.747], [1.155, 2.074, 24.737], [4.657, 3.322, 26.32], [9.91, 9.722, 26.75], [9.906, 7.28, 26.703], [1.038, 7.485, 22.697], [9.908, 5.912, 25.228], [1.034, 2.247, 22.645], [1.156, 3.325, 26.323], [6.41, 0.659, 25.219], [2.907, 5.913, 25.227], [6.121, 9.828, 21.52], [9.81, 8.65, 22.834], [10.383, 6.512, 18.429], [6.702, 0.752, 22.93], [6.528, 5.268, 21.05], [4.777, 7.236, 22.688], [1.052, 4.595, 17.811], [6.407, 4.471, 26.748], [6.579, 6.056, 23.072], [5.854, 1.96, 14.745], [9.869, 0.868, 23.006], [4.614, 5.401, 21.641], [9.907, 4.47, 26.75], [2.899, 10.452, 21.33], [2.906, 4.471, 26.75], [5.059, 7.613, 17.311], [9.558, 1.081, 18.458], [0.195, 9.262, 14.35], [-0.038, 9.207, 19.4], [6.46, 1.979, 19.069], [5.194, 7.475, 19.147], [2.753, 0.732, 15.026], [5.55, 9.255, 19.438], [4.483, 1.955, 19.37], [5.069, 10.22, 15.918], [4.814, 6.127, 14.954], [0.911, 8.671, 11.739], [8.066, 2.656, 17.148], [1.105, 6.354, 21.074], [8.216, 3.791, 14.469], [1.791, 9.41, 15.475], [7.739, 2.043, 15.335], [8.263, 2.227, 19.025], [5.52, 4.246, 16.966], [0.034, 8.198, 17.87], [4.232, 1.838, 17.332], [8.502, 1.294, 20.719], [1.063, 1.05, 18.634], [1.24, 2.689, 17.575], [5.144, 8.145, 15.414], [8.804, 8.893, 14.808], [8.814, 5.327, 15.35], [9.137, 6.797, 14.364], [8.884, 3.804, 19.536], [3.57, 7.014, 19.694], [-0.173, 4.858, 16.181], [8.514, 0.392, 14.789], [1.07, 10.084, 17.25], [2.823, 5.224, 17.125], [1.381, 9.161, 21.612], [6.902, 8.382, 14.615], [9.094, 8.539, 16.844], [4.348, 1.329, 15.649], [3.325, 8.438, 14.76], [0.997, 4.375, 19.74], [3.697, 3.683, 19.685], [4.216, 4.781, 16.019]]}, "run_times": ["melt and quench of 2 cells with the learned potential PET-MAD, 64 runs (186 atoms): 2,515 to 9,291 s each on 4 vCPUs (AMD EPYC, Intel Xeon).", "r²SCAN relaxation, 127 runs (186 atoms): 167 to 864 s each on 16 vCPUs (AMD EPYC, Intel Xeon).", "HSE06 single point, 4 runs (186 atoms): 613 to 890 s each on 16 vCPUs (AMD EPYC)."]}